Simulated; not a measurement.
{"formula": "Nb2NiTe5", "space_group": "Cmcm", "property": "band gap", "method": {"name": "HSE06, without phonons or spin–orbit coupling, but for the values that name the coupling", "program": "dft", "known_error": "In our tests HSE06 closed several narrow gaps, of up to 0.3 eV, and an optical one of 0.75 eV. A zero can also be false where the real crystal has a lower symmetry."}, "notes": ["The calculation keeps the crystal's symmetry, so it could miss a gap that needs orbitals or charges to order, or atoms to pair."], "structure": {"cell": {"a": 3.628, "b": 14.136, "c": 16.729}, "sites": [["Ni", "4c", 0, 0.211, 0.25], ["Nb", "8f", 0, 0.2726, 0.6128], ["Te", "4c", 0, 0.8339, 0.25], ["Te", "8f", 0, 0.0853, 0.1456], ["Te", "8f", 0, 0.3584, 0.0446]], "relaxed_in": "r²SCAN+rVV10", "starting_structure": "a guess, made by putting other elements into another crystal's structure, and relaxing or resizing it with learned potentials"}, "values": {"band_gap_eV": 0.0, "band_gap_with_spin_orbit_eV": 0.0}, "ground_state": {"method": "r²SCAN+rVV10", "program": "dft", "energy_above_hull_meV_per_atom": 8, "band_gap_eV": 0.0, "band_gap_with_spin_orbit_eV": 0.0, "magnetic_order": "none"}, "notes_on_the_results": {"notes": ["The valence and conduction bands overlap, by at least 0.06 eV.", "When HSE06 is made self-consistent with spin–orbit coupling, any gap is still under 0.05 eV."]}, "run_times": {"this_property": ["HSE06 single point with band energies (16 atoms, 40 k-points, bands at 9 k-points): 60 s on 32 vCPUs (Intel Xeon).", "HSE06 single point (16 atoms, 40 k-points): 57 s on 32 vCPUs (Intel Xeon).", "HSE06+SOC single point with band energies (16 atoms, 40 k-points, bands at 2 k-points): 47 min on 8 vCPUs (Intel Xeon).", "Together these used 7.3 vCPU-hours."]}}